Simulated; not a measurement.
{"formula": "SmAg(C2O4)(SO4)·2H2O", "space_group": "P2_1/c", "property": "refractive index and optical absorption", "method": {"name": "r²SCAN+rVV10 by independent particles, moved to HSE06's gap, without excitons, local fields, phonons or spin–orbit coupling", "program": "our DFT code", "known_error": "We have no test with 4f electrons held in the core, and in our tests on 54 other crystals with direct gaps over 1.2 eV, it missed the refractive index measured below the gap by 3% on average."}, "notes": ["The 4f electrons of Sm are held in the core, so every transition from or to them is missing, and the real crystal can absorb light below these onsets.", "Coordinates of k are in the reciprocal axes of the conventional cell.", "The remaining notes are on the crystal's structure and ground state.", "Sm is calculated as trivalent, with its 4f electrons held in the core, so their moment and levels are left out. Its PAW file is pslibrary's, regenerated with an added f projector that was set by agreement with VASP.", "Sm's empty 4f level may really lie below the conduction band, and narrow the gap.", "r²SCAN+rVV10 puts Cu's and Ag's filled d levels too high, so such a compound's gap is typically 0.8 to 1.5 eV too narrow, and can close."], "structure": {"cell": {"a": 6.584, "b": 13.668, "c": 8.857, "beta": 97.08}, "sites": [["Ag", "4e", 0.2113, 0.2445, 0.2787], ["Sm", "4e", 0.2744, 0.5866, 0.7193], ["H", "4e", 0.0908, 0.0611, 0.4087], ["H", "4e", 0.1747, 0.1023, 0.0436], ["H", "4e", 0.2806, 0.0303, 0.5274], ["H", "4e", 0.4094, 0.1, 0.0939], ["C", "4e", 0.1448, 0.7362, 0.9793], ["C", "4e", 0.3752, 0.7204, 0.0242], ["S", "4e", 0.2292, 0.5336, 0.3078], ["O", "4e", 0.055, 0.703, 0.5534], ["O", "4e", 0.0643, 0.6871, 0.8676], ["O", "4e", 0.0697, 0.0337, 0.8506], ["O", "4e", 0.1371, 0.6106, 0.2075], ["O", "4e", 0.2106, 0.0187, 0.4255], ["O", "4e", 0.2764, 0.0931, 0.1324], ["O", "4e", 0.3408, 0.5759, 0.4493], ["O", "4e", 0.3796, 0.024, 0.7315], ["O", "4e", 0.4562, 0.7311, 0.6379], ["O", "4e", 0.4648, 0.6636, 0.945]], "relaxed_in": "r²SCAN+rVV10", "starting_structure": "a calculated one from the Materials Project"}, "values": {"refractive_index_at_long_wavelengths": 1.7, "electronic_permittivity": 2.9, "refractive_index_at_589_nm": 1.72, "refractive_index_at_589_nm_by_polarisation": {"along b": 1.7, "at 19° from a": 1.72, "at 26° from c": 1.75}, "birefringence_at_long_wavelengths": 0.051, "birefringence_at_589_nm": 0.057, "abbe_number": 48, "onset_of_direct_absorption_at_1_per_μm_eV": 4.31, "onset_above_band_gap_eV": 0.0, "onset_of_direct_absorption_at_10_per_μm_eV": 5.52, "direct_absorption_at_589_nm_per_μm": 0, "efficiency_of_an_ideal_solar_cell_0.5_μm_thick_by_direct_absorption_percent": 0.0}, "ground_state": {"method": "r²SCAN+rVV10", "program": "our DFT code", "energy_above_hull_meV_per_atom": 39, "magnetic_order_without_4f_moments": "none"}, "notes_on_the_results": {"notes": ["Every transition is moved up by 1.39 eV, which makes the least direct gap 4.30 eV, as in HSE06. That is also its band gap.", "The transition across r²SCAN+rVV10's least direct gap, at the zone-boundary point k = (0.5, 0, 0), is weak: its Kane energy 2|p|²/m is 0.21 eV, as a mean over polarisations. That is summed over the 2 transitions within about 0.03 eV of the lowest. The first transition at that point whose mean Kane energy is 1 eV or more lies 2.33 eV higher.", "Some polarisation reaches 1 per μm at 4.30 eV, and at 4.70 eV all of them do, a spread of 0.40 eV. The first polarisation lies at 4° from c and the last along b, 90° apart.", "Up to 11 eV, the mean ε₂, smoothed by 0.1 eV, has peaks of 0.76 at 5.7 eV, 1.1 at 7.0 eV and 3.5 at 9.8 eV.", "The onsets share the error of HSE06's gap. In our tests on crystals other than halides to which it gave 4 to 6 eV, HSE06 missed 14 measured band gaps by 0.4 eV on average, nearly always too narrow, and 28 edges of absorption by as much, either way."]}, "run_times": {"this_property": ["Our DFT code, HSE06 single point with band energies (76 atoms, 12 k-points, bands at 6 k-points): 9.7 min on 32 vCPUs (AMD EPYC).", "Our DFT code, r²SCAN+rVV10 single point with independent-particle optics (76 atoms, 20 k-points, 424 bands, k·p interpolation between the k-points): 1.8 min on 16 vCPUs (AMD EPYC).", "Our DFT code, r²SCAN+rVV10 single point with independent-particle optics (76 atoms, 20 k-points, 1 k-point for the optics, 128 empty bands): 63 s on 16 vCPUs (AMD EPYC).", "Together these used 5.9 vCPU-hours."]}}